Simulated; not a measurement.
{"title": "Selective deposition: MoCl₅ [molybdenum pentachloride] on a layer of the inhibitor SiMe₂(NMe₂)₂ [bis(dimethylamino)dimethylsilane] on bare C54-TiSi₂(001)", "layer": {"each_molecule_binds_by": "SiMe₂(NMe₂)₂ → SiC₄H₁₂N* + C₂H₆N*", "molecules_in_the_full_cell": 2, "molecules_per_nm2": 1.3, "note": "The layer is taken as given here, whether or not it would form and last at a process's temperature."}, "notation": "A star marks what is bound to the surface, and an inhibitor's group is written as its formula in square brackets.", "series": [{"series": "Selective deposition: MoCl₅ [molybdenum pentachloride] on a layer of SiMe₂(NMe₂)₂ [bis(dimethylamino)dimethylsilane] on each surface", "what_changes": "the surface"}, {"series": "Selective deposition: each precursor on a layer of SiMe₂(NMe₂)₂ [bis(dimethylamino)dimethylsilane] on bare C54-TiSi₂(001)", "what_changes": "the precursor"}, {"series": "Selective deposition: MoCl₅ [molybdenum pentachloride] on a layer of each inhibitor on bare C54-TiSi₂(001)", "what_changes": "the inhibitor"}], "method": {"slab": "The slab was cut from the bulk crystal, with 4 atomic layers. The lowest 2 are held at the bulk's places. Learned potentials proposed the layer's packing. For this record DFT relaxed all but the 48 held atoms of the slab's 150 (Ti₃₂Si₆₆C₁₂H₃₆N₄), in a periodic cell of 12.55 by 12.62 Å at 98° (1.57 nm²) that is 25 Å high. Those atoms and that height are the full layer's.", "dft": "Plane-wave PAW DFT, with a cutoff of 510 eV (around which the plane waves fade out), a 2×2 mesh of k-points shifted from Γ by 0.5 and 0.5 of a step, Gaussian smearing of 0.2 eV and a dipole correction. Each gas is one molecule in a box, at the same cutoff. Structures were converged on r²SCAN+rVV10's own forces, to 0.05 eV/Å, or at worst 0.1, unless a doubt says otherwise, by our optimiser, in which a learned potential only chooses the next point. Each energy is then a single point with a search for lower electronic states, magnetic ones included. The values in optB88-vdW and rev-vdW-DF2 are such single points on r²SCAN+rVV10's structures, and not those methods' own minima or saddles.", "search": "The structures were proposed by the potential PET-MAD (PET-MAD-S 1.6, learned from r²SCAN without spin), with D3(BJ) added. For binding, the whole precursor was dropped on the layer from up to 32 starts, and the lowest were briefly annealed with the layer. A reaction's own start counts as bound too, unless the potential's way in to it has a hump that would hinder it. A lower start behind such a hump is noted, or listed as a reaction if it binds by over 1.8 eV. Each search's energies count from the lowest, in DFT, of a few forms of the layer alone, among them any lower one that it had itself made. These reactions were searched, unless a note says otherwise: the sort that is fastest on the clean face and up to two others, at the roomiest places that the layer leaves, and the likeliest of a few sorts of attack on the inhibitor. For each, the precursor was lowered into the layer from up to 32 starts, held with its bonds half made, and annealed. The lowest structures were climbed to saddles, or scanned along those bonds. Where the top was low, the precursor was also drawn back out by stages, to look for a higher point on its way in. DFT then converged the best path's top and its products, but didn't follow the path between them. A saddle has a negative curvature in DFT along the reacting bonds, and may have soft unstable motions besides. Where none was reached, the top is a structure that springs held, without the springs' energy, which can lie above or below the true saddle. Where the way in has a top too, the values are for the one whose free energy at 500 K is estimated to be higher, and each rate takes whichever is higher by its own method and temperature. A second learned potential also annealed some of the best structures, and its structure is used where DFT found that clearly lower. A lower pose or path, or another reaction altogether, may exist.", "warnings": "The optimiser's points go through the program's interface for dynamics, which can warn of a trajectory's energy whenever the search jumps to an unrelated structure. A real change of electronic state at a given structure shows against its single point, and is then listed as a doubt.", "states": "All of these are r²SCAN+rVV10's, unless a key names another method. An atom's number is its place in the cell, and a bonded neighbour is any atom within about 1.3 times the sum of the covalent radii, which at a saddle can be a mere contact. Energies count from the surface before the step, with any arriving gas far away. Bader's charges are left out where their basins were doubtful, and on a slab with covalent bonds between like atoms, where their signs can mislead. Löwdin's are on another scale, and are too positive by the electrons that their orbitals miss, as their mean shows. Atoms' moments are Hirshfeld's. The dipole is the whole cell's, and is positive where its positive end is on top. The room above a site is the mean distance to the inhibitors' nearest heavy atom from points 1.5, 3 and 4.5 Å above it, each counted up to 6 Å. Positions are those of the precursor and the atoms that hold it, with the vacuum along +z.", "rates": "Rates are by transition-state theory, from each named method's energies on r²SCAN+rVV10's structures, with a value for each temperature. The spread is the range of the methods' logarithms. rev-vdW-DF2 and optB88-vdW are close kin, so their agreement shows little. Gases are ideal, with their translation, rigid rotation, symmetry number and spin. Vibrations from the clean face are r²SCAN+rVV10's harmonic ones for the same sort of state without the inhibitor, so they leave out any entropy that crowding takes. Estimated vibrations come from a rule of ours, which turns a gas's rigid motions into soft vibrations and is fitted to calculated ones, so their prefactors are only typical ones. On 919 calculated states, most of them outside that fit, it misses the free energy's thermal part by 12% on average (about 13-fold in a rate at 280 °C), and by far more with bulky ligands, so it's shifted to match a like calculated state where there is one. Every site is taken to cover 0.2 nm², to match the calculated one, to ignore its neighbours and to trap each molecule that strikes it while it's empty. Desorption follows from that by detailed balance. “At once” marks a constant over kT/h, about 10¹³ s⁻¹, where this theory fails and no spread is given. A reaction's rate is how fast an unreacted site is converted for good, if that were its only reaction. A product can fall back until its by-product leaves, or until a further step uses it up, which is assumed to take a second. Only the time that a site spends unreacted is counted, so a rate can exceed that step's. The rate includes the wait for a molecule, so it can't exceed the collisions, and methods that all reach that limit may still differ on the barrier. Tunnelling, other conformers and a weakly bound molecule's free gliding are left out, so the spread isn't the whole error. These are single steps on an ideal face, and not rates of growth."}, "known_errors": ["This method's transition states missed our check against measurements: r²SCAN+rVV10 put 18 of 19, mostly of small molecules on silicon and metals, lower against the gas than experiments do, and was off by 0.38 eV on average (76% of their mean size, or 3.7 decades in a rate at 250 °C), and rev-vdW-DF2 by 0.30 eV (59%). A second check judged r²SCAN+rVV10's mean errors by pass marks that we fixed beforehand. Its measurements are mostly of small molecules, and its desorptions mostly of weakly bound ones, near 200 K. The 55 free-energy barriers to desorption from metals were 22% off, mostly too high, which passes, but is no better than guessing one value for all (rev-vdW-DF2 was 30% off, mostly too low, and misses). Without Au and Ag r²SCAN+rVV10's error is 32%, which would miss. The 31 on bare oxides and graphite were 18% off, which passes (rev-vdW-DF2 was 29% off, and misses). The 20 prefactors of desorption were 1.5 decades off, mostly too high, which only just passes, but is no better than guessing one value for all. The 16 free-energy barriers to a first reaction on metals were 26% off, mostly too low, which misses (rev-vdW-DF2 was 26% off, mostly too low, and misses). The 14 free-energy barriers to a layer's decomposition on metals were 51% off, mostly too high, which misses, and is no better than guessing one value for all (rev-vdW-DF2 was 50% off, and misses). The worst was four times too high, in a perfect layer that left its fragments no free site, and 3 more layers gave no value. The 10 chances that a precursor reacts at a collision were 4.2 decades off, too high in 8, which misses, and is no better than guessing one value for all (rev-vdW-DF2 was 4.0 decades off, too high in 8, and misses). About half of those references are our estimates from the dose that saturates a face, whereas the calculation is for its best site. The 12 chances that H₂ or CH₄ reacts at a collision with a metal were 1.6 decades off, too high in 12, which passes (rev-vdW-DF2 was 1.0 decades off, too high in 10, and passes). The 43 full layers' densities were 27% off, which misses. On metals the outcome was right for 42 of 43 molecules that react on heating, and 18 of 27 that leave whole, which misses. Another 5 of its slowest cases hadn't ended. No rate was checked for a precursor of Mo, Ru or Hf, on a native oxide, or for any precursor on a layer.", "The layer is one packing in a small periodic cell, on an ideal slab, and a missing molecule repeats in every cell. A real layer has a range of gaps, and boundaries and dirt, and can spread aside to make room. A co-reactant can also change it, as by hydrolysing a silane's remaining ligands. So these numbers don't say whether a real film grows. No barrier in a layer has been checked against a measurement.", "Forty cases on layers were searched again, from another seed and with twice the effort. In r²SCAN+rVV10, 76 bound states moved by 0.06 eV on average (5% of the binding), and three were lower by 0.2 to 0.9 eV. 126 reactions' tops moved by 0.15 eV (13% of their mean distance from the gas's level): 12 were lower by 0.2 to 1.3 eV, and 14 higher by 0.2 to 1.0. So the fastest rate at 250 °C moved over a hundredfold on 17 of 75 faces. Both searches share their potentials and their rules for sites, and can miss the same path.", "Outside the rates, energies are electronic ones, extrapolated to no smearing, with no zero-point, thermal or entropy terms and no spin–orbit coupling. They hold for this slab and coverage, and the slab's size wasn't varied for this case.", "These are calculated steps on ideal slabs, and no forecast of whether or where a film grows, even where the methods agree. A rule that we built on such steps called 22 of 50 published cases of selective deposition rightly (44%), where always saying “no selectivity” gets 25.", "The TiSi₂(001) slab isn't in its lowest form. The values here count from the slab as it was prepared, unless they say otherwise. We didn't test whether a state has taken a lower form."], "on_the_full_layer": {"the_layer_alone": {"room_above_the_roomiest_site_Å": 3.1, "loewdin_charges_e": {"mean of all atoms": 0.06}, "work_function_eV": 2.92, "dipole_e_Å": 0.83}, "binding": {"doubts": ["Some of these results are doubtful; see the notes after them."], "value": {"quantity": "adsorption energy of the whole precursor, which is negative where it binds", "eV": {"r²SCAN+rVV10": -5.96, "optB88-vdW": -5.49, "rev-vdW-DF2": -5.45}, "agreement": "The slab's 3 methods with dispersion agree on the sign, and span 0.51 eV, or 9% of r²SCAN+rVV10's value."}, "held_by": "bonding of its Mo to the face's Si, bonding of its Cl to the face's Ti and bonding of its Cl to the face's Si", "shortest_distances_Å": {"its Cl to the face's Ti": 2.35, "its Mo to the face's Si": 2.51}, "height_of_its_Mo_above_the_undisturbed_layer's_highest_heavy_atom_Å": -1.5, "changes_among_the_surface's_own_bonds": "Si91–N143 formed", "notes_on_the_results": {"doubts": ["The search moved inhibitors by up to 1.6 Å across the face, and the energies include that. No barrier to those moves was calculated, so the layer may block more than this shows."]}}, "reactions": [{"sort": "scission of its Mo–Cl bond", "equation": "MoCl₅ → MoCl₄* + Cl*"}], "not_searched": ["No further reaction was searched, since in the learned potential the precursor reacts freely with the face itself."], "note_on_the_rates": "The bound precursor hardly leaves at these temperatures, so its metal is taken up however slowly it then reacts.", "rates": {"celsius": [250, 400, 550], "gas_pressure_Pa": 10, "log10_collisions_with_a_site_per_second": [4.1, 4.1, 4.0], "the_whole_molecule": {"vibrations": "estimated", "entropy_of_adsorption_J_per_mol_K_at_400_C_and_1_bar": -220, "desorption": {"log10_prefactor_per_second_at_400_C": 19.4, "arrhenius_activation_energy_eV_at_400_C": {"r²SCAN+rVV10": 5.88, "rev-vdW-DF2": 5.36, "optB88-vdW": 5.4}, "log10_rate_constant_per_second": {"r²SCAN+rVV10": [-37.3, -24.6, -16.6], "rev-vdW-DF2": [-32.3, -20.8, -13.5], "optB88-vdW": [-32.7, -21.1, -13.7], "spread": [5.0, 3.8, 3.1]}}, "log10_share_of_sites_taken_if_it_did_not_react": {"r²SCAN+rVV10": [0.0, 0.0, 0.0], "rev-vdW-DF2": [0.0, 0.0, 0.0], "optB88-vdW": [0.0, 0.0, 0.0], "spread": [0.0, 0.0, 0.0]}}, "reactions": [{"equation": "MoCl₅ → MoCl₄* + Cl*"}]}}, "on_the_layer_with_one_molecule_missing": {"the_layer_alone": {"room_above_the_roomiest_site_Å": 4.6, "work_function_eV": 3.26, "dipole_e_Å": 0.53}, "binding": {"value": {"quantity": "adsorption energy of the whole precursor, which is negative where it binds", "eV": {"r²SCAN+rVV10": -7.82, "optB88-vdW": -7.4, "rev-vdW-DF2": -7.31}, "agreement": "The slab's 3 methods with dispersion agree on the sign, and span 0.51 eV, or 7% of r²SCAN+rVV10's value."}, "held_by": "bonding of its Mo to the face's Si, bonding of its Cl to the face's Ti and bonding of its Cl to the face's Si", "shortest_distances_Å": {"its Cl to the face's Ti": 2.35, "its Mo to the face's Si": 2.51}, "height_of_its_Mo_above_the_undisturbed_layer's_highest_heavy_atom_Å": -1.3, "bader_charge_of_the_bound_molecule_e": -1.96, "notes": ["optB88-vdW's values are less sure, since the program warned of the layer alone (density in vacuum).", "rev-vdW-DF2's values are less sure, since the program warned of the layer alone (density in vacuum)."]}, "reactions": [{"sort": "scission of its Mo–Cl bond", "equation": "MoCl₅ → MoCl₄* + Cl*", "outcome": "DFT converged a saddle, which in the learned potential leads from the whole precursor to the products. On the way in between the inhibitors, the potential found no hump that lay above both its own top of the reaction and a level 1.1 eV under the gas.", "doubts": ["Some of these results are doubtful; see the notes after them."], "values": [{"quantity": "energy of the saddle, from the layer and the gas apart", "eV": {"r²SCAN+rVV10": -7.72, "optB88-vdW": -7.32, "rev-vdW-DF2": -7.2}, "agreement": "The slab's 3 methods with dispersion agree on the sign, and span 0.52 eV, or 7% of r²SCAN+rVV10's value."}, {"quantity": "barrier, from the bound precursor to the saddle", "eV": {"r²SCAN+rVV10": 0.1, "optB88-vdW": 0.08, "rev-vdW-DF2": 0.11}, "agreement": "The slab's 3 methods with dispersion span 0.03 eV, about a value near zero."}, {"quantity": "that top less the same reaction's on the clean face, each from its own reactants apart, in its own cell and at its own best site, which needn't be the same one", "eV": {"r²SCAN+rVV10": -0.47, "optB88-vdW": -0.52, "rev-vdW-DF2": -0.4}, "agreement": "The slab's 3 methods with dispersion agree on the sign, and span 0.12 eV, or 26% of r²SCAN+rVV10's value."}, {"quantity": "reaction energy with all the products on the surface, from the layer and the gas apart", "eV": {"r²SCAN+rVV10": -7.97, "optB88-vdW": -7.62, "rev-vdW-DF2": -7.48}, "agreement": "The slab's 3 methods with dispersion agree on the sign, and span 0.49 eV, or 6% of r²SCAN+rVV10's value."}], "notes": ["optB88-vdW's values are less sure, since the program warned of the layer alone (density in vacuum).", "rev-vdW-DF2's values are less sure, since the program warned of the layer alone (density in vacuum)."], "states": [{"state": "the reaction's top", "energy_eV": -7.72, "lengths_Å": {"Mo124–Cl126": 3.38, "Mo124–Si82": 2.52, "Cl126–Ti79": 2.36}, "height_of_its_Mo_above_the_undisturbed_layer's_highest_heavy_atom_Å": -1.3, "bonded_neighbours_Å": {"Ti79": "Cl126 2.36, 8 Si at 2.63 to 2.85", "Si82": "Si60 2.42, Si96 2.60, Si92 2.70, Mo124 2.52, Ti50 2.52, Ti76 2.60, Ti78 2.69, Ti74 2.83", "Mo124": "Cl125 2.38, Cl129 2.45, Cl128 2.45, Cl127 2.52, Si82 2.52, Si92 2.54", "Cl126": "Ti79 2.36"}, "bader_charges_e": {"Ti79": 1.38, "Si82": -0.42, "Mo124": 1.16, "Cl126": -0.65}, "moments_muB": {"cell": -0.09, "Ti79": -0.03, "Si82": -0.01, "Mo124": 0.94, "Cl126": 0.0}, "work_function_eV": 4.4, "dipole_e_Å": -0.48}, {"state": "the products on the surface", "energy_eV": -7.97, "lengths_Å": {"Mo124–Cl126": 4.74, "Mo124–Si82": 2.51, "Cl126–Ti79": 2.28}, "height_of_its_Mo_above_the_undisturbed_layer's_highest_heavy_atom_Å": -1.3, "other_changes_among_the_surface's_own_bonds": "Si83–Si95 parted", "bonded_neighbours_Å": {"Ti79": "Cl126 2.28, 8 Si at 2.63 to 2.85", "Si82": "Si60 2.38, Si96 2.61, Si92 2.78, Ti50 2.50, Ti76 2.59, Ti78 2.70, Ti74 2.82, Mo124 2.51", "Mo124": "Cl125 2.32, Cl128 2.44, Cl129 2.46, Cl127 2.56, Si82 2.51, Si92 2.52", "Cl126": "Ti79 2.28"}, "bader_charges_e": {"Ti79": 1.4, "Si82": -0.48, "Mo124": 1.06, "Cl126": -0.64}, "moments_muB": {"cell": 0.72, "Ti79": -0.01, "Si82": 0.0, "Mo124": 0.94, "Cl126": 0.0}, "work_function_eV": 4.1, "dipole_e_Å": -0.23}], "positions_Å": {"the reaction's top": "Ti74 2.26 11.70 12.48; Ti76 5.83 8.61 12.47; Ti78 6.64 13.20 12.48; Ti79 1.38 7.08 12.57; Si82 5.01 11.07 12.32; Si92 3.07 9.20 12.40; Mo124 4.09 10.19 14.49; Cl125 3.98 10.02 16.86; Cl126 2.05 7.52 14.79; Cl127 5.53 12.25 14.74; Cl128 2.14 11.64 14.84; Cl129 5.96 8.65 14.82"}, "notes_on_the_results": {"doubts": ["The program warned of the electronic state or energy of the reaction's top (cancelled moments)."]}}], "not_searched": ["No further reaction was searched, since in the learned potential the precursor reacts freely with the face itself."], "note_on_the_rates": "The bound precursor hardly leaves at these temperatures, so its metal is taken up however slowly it then reacts.", "rates": {"celsius": [250, 400, 550], "gas_pressure_Pa": 10, "log10_collisions_with_a_site_per_second": [4.1, 4.1, 4.0], "the_whole_molecule": {"vibrations": "estimated", "entropy_of_adsorption_J_per_mol_K_at_400_C_and_1_bar": -220, "desorption": {"log10_prefactor_per_second_at_400_C": 19.4, "arrhenius_activation_energy_eV_at_400_C": {"r²SCAN+rVV10": 7.73, "rev-vdW-DF2": 7.22, "optB88-vdW": 7.31}, "log10_rate_constant_per_second": {"r²SCAN+rVV10": [-55.2, -38.5, -28.0], "rev-vdW-DF2": [-50.2, -34.7, -24.9], "optB88-vdW": [-51.1, -35.4, -25.4], "spread": [5.0, 3.8, 3.1]}}, "log10_share_of_sites_taken_if_it_did_not_react": {"r²SCAN+rVV10": [0.0, 0.0, 0.0], "rev-vdW-DF2": [0.0, 0.0, 0.0], "optB88-vdW": [0.0, 0.0, 0.0], "spread": [0.0, 0.0, 0.0]}}, "reactions": [{"equation": "MoCl₅ → MoCl₄* + Cl*", "note": "By r²SCAN+rVV10 at 250 °C its product mostly falls back, so its rate rests on the assumed further step, and would be higher if that is quicker, as when its parts move apart on the metal or one of them desorbs.", "vibrations": "from the clean face and estimated", "over_its_transition_state_from_the_bound_molecule": {"log10_prefactor_per_second_at_400_C": 13.2, "arrhenius_activation_energy_eV_at_400_C": {"r²SCAN+rVV10": 0.16, "rev-vdW-DF2": 0.16, "optB88-vdW": 0.13}, "log10_rate_constant_per_second": {"r²SCAN+rVV10": [11.7, 12.0, 12.3], "rev-vdW-DF2": [11.6, 12.0, 12.2], "optB88-vdW": [11.9, 12.2, 12.4], "spread": [0.3, 0.2, 0.2]}}, "log10_reverse_rate_constant_per_second": {"r²SCAN+rVV10": [8.9, 9.4, 9.8], "rev-vdW-DF2": [8.6, 9.2, 9.6], "optB88-vdW": [8.4, 9.1, 9.5], "spread": [0.5, 0.3, 0.3]}, "log10_rate_of_first_reaching_its_product_per_site_per_second": {"r²SCAN+rVV10": [4.1, 4.1, 4.0], "rev-vdW-DF2": [4.1, 4.1, 4.0], "optB88-vdW": [4.1, 4.1, 4.0], "spread": [0.0, 0.0, 0.0]}, "log10_rate_per_site_per_second": {"r²SCAN+rVV10": [2.8, 2.6, 2.5], "rev-vdW-DF2": [3.0, 2.8, 2.6], "optB88-vdW": [3.4, 3.1, 2.9], "spread": [0.6, 0.5, 0.4]}}]}}, "notes_on_the_results": {"doubts": ["This four-layer slab takes a slight (2×1) distortion, which is calculated and not a measured one."]}, "run_times": ["annealing of the layer with the learned potential PET-MAD and D3(BJ), 2 runs (123 to 150 atoms): 309 to 465 s each on 16 vCPUs (AMD EPYC).", "search for the precursor's poses on the layer with the learned potential PET-MAD and D3(BJ), 2 runs (129 to 156 atoms): 761 to 806 s each on 16 vCPUs (AMD EPYC, Intel Xeon).", "search for the precursor's reaction in the layer with the learned potential PET-MAD and D3(BJ), 2 runs (129 to 156 atoms): 1,866 to 2,955 s each on 16 vCPUs (AMD EPYC).", "r²SCAN+rVV10 relaxation of a molecule in the DFT code, with the learned potential PET-MAD choosing the steps (6 atoms): 102 s on 8 vCPUs (AMD EPYC).", "r²SCAN+rVV10 single point of a molecule in the DFT code, with a search for lower electronic states (6 atoms): 49 s on 8 vCPUs (AMD EPYC).", "r²SCAN+rVV10 relaxation, with the learned potential PET-MAD choosing the steps, 10 runs (123 to 156 atoms): 48 to 1,177 s each on 16 vCPUs (AMD EPYC, Intel Xeon).", "anneals by molecular dynamics, and relaxations with a learned potential, and not DFT, 4 runs (129 to 156 atoms): 58 to 215 s each on one shared H100.", "r²SCAN+rVV10 single point, with a search for lower electronic states, 8 runs (123 to 156 atoms): 652 to 6,493 s each on 16 vCPUs (AMD EPYC, Intel Xeon).", "r²SCAN+rVV10 search for a saddle in the DFT code, with the learned potential PET-MAD choosing the steps, 2 runs (129 to 156 atoms): 1,622 to 1,970 s each on 16 vCPUs (AMD EPYC, Intel Xeon).", "rev-vdW-DF2 single point, with a search for lower electronic states, 8 runs (123 to 156 atoms): 260 to 1,226 s each on 16 vCPUs (AMD EPYC, Intel Xeon).", "optB88-vdW single point, with a search for lower electronic states, 8 runs (123 to 156 atoms): 234 to 977 s each on 16 vCPUs (AMD EPYC, Intel Xeon).", "rev-vdW-DF2 single point of a molecule in the DFT code, with a search for lower electronic states (6 atoms): 35 s on 8 vCPUs (AMD EPYC).", "optB88-vdW single point of a molecule in the DFT code, with a search for lower electronic states (6 atoms): 52 s on 8 vCPUs (AMD EPYC)."]}